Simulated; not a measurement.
{"formula": "Y4Pd6Pt7", "space_group": "Im-3m", "property": "relaxed structure and formation energy", "method": {"name": "r²SCAN", "program": "our DFT code", "known_error": "On alloys and other crystals with few anions or none in our tests, it missed measured formation enthalpies by 0.05 eV per atom and volumes by 1.5% on average. Its competing phases and elements may have used any of our builds. Put on one zero, their energies agreed within 0.13 meV per atom in nine of ten, but about one magnetic run in fifty ended in another state."}, "notes": ["A learned potential took the relaxation's first steps, and DFT finished it. No distortion of lower symmetry was looked for, except any that an order of spins or orbitals brings, so the crystal may be unstable against one.", "The values with spin–orbit coupling rest on a further run, with no atom moved. All the others leave it out. In our tests on six compounds, our DFT code and VASP differed by 0.01 eV per atom on average in the coupling's effect on the formation energy.", "The hull is built from a list of measured and predicted phases of these elements, in the same method. Most of those were relaxed by a learned potential and then loosely by DFT, which in a few left the potential's cell as it was.", "In our tests the cohesive energies of 22 transition metals missed by 0.4 eV per atom on average, and a compound carries its elements' errors in proportion.", "The states at the Fermi level are averaged over about 0.1 eV.", "A label such as Pt1 counts that element's sites, in the structure's order.", "The formation energy is relative to hcp Y (ferromagnetic in r²SCAN, unlike the real metal; the moments lower that metal by about 40 meV per Y atom), fcc Pd (ferromagnetic in r²SCAN, unlike the real metal; the moments lower that metal by about 10 meV per Pd atom) and fcc Pt.", "Our list of phases has no other structure of this formula, so none was compared."], "values": {"formation_energy_eV_per_atom": -0.859, "energy_above_hull_meV_per_atom": 79, "cohesive_energy_eV_per_atom": 5.61, "band_gap_eV": 0.0, "states_at_fermi_level_per_eV_per_atom": 0.33, "unenhanced_sommerfeld_coefficient_mJ_per_K2_per_mol_of_atoms": 0.77, "density_g_per_cm3": 12.89, "volume_Å3_per_atom": 17.89, "magnetic_order": "none", "formation_energy_with_spin_orbit_eV_per_atom": -0.833, "band_gap_with_spin_orbit_eV": 0.0, "states_at_fermi_level_with_spin_orbit_per_eV_per_atom": 0.35, "dimensions_of_bonding": 3, "is_polar": false, "nearest_neighbours_Å": {"Pd–Pt": 2.55, "Y–Pt": 3.0}, "neighbours": {"Y": "6 Pt at 3.00 Å and 6 Pd at 3.03 Å [distorted cuboctahedron]", "Pd": "5 Pt (1 at 2.55 and 4 at 2.71 Å) and 4 Y at 3.03 Å", "Pt1": "6 Pd at 2.55 Å [octahedron]", "Pt2": "4 Pd at 2.71 Å, 4 Pt at 3.00 Å and 4 Y at 3.00 Å [cuboctahedron]"}, "shortest_distances_of_other_pairs_Å": {"Pd–Pd": 3.37}, "lowest_mixture_of_other_formulas": [{"formula": "YPd2Pt", "space_group": "P4/mmm", "share_of_atoms": 0.471, "formation_energy_eV_per_atom": -0.953, "structure_is_by_analogy": true}, {"formula": "YPdPt2", "space_group": "P4/mmm", "share_of_atoms": 0.353, "formation_energy_eV_per_atom": -1.012, "structure_is_from": "Alexandria"}, {"formula": "YPdPt4", "space_group": "F-43m", "share_of_atoms": 0.176, "formation_energy_eV_per_atom": -0.756, "structure_is_from": "OQMD"}], "energy_above_that_mixture_meV_per_atom": 79}, "structure": {"cell": {"a": 8.472}, "sites": [["Y", "8c", 0.25, 0.25, 0.25], ["Pd", "12e", 0.3012, 0, 0], ["Pt", "2a", 0, 0, 0], ["Pt", "12d", 0.25, 0, 0.5]], "relaxed_in": "r²SCAN", "before_relaxation": {"source": "a calculated one from the Alexandria database", "space_group": "Im-3m", "cell": {"a": 8.541}, "sites": [["Y", "8c", 0.25, 0.25, 0.25], ["Pd", "12e", 0.3012, 0, 0], ["Pt", "2a", 0, 0, 0], ["Pt", "12d", 0.25, 0, 0.5]]}}, "notes_on_the_results": {"notes": ["No lower state came from starting with parallel or opposed spins."]}, "run_times": {"relaxation_and_ground_state": ["The learned potential PET-MAD, first guess at the structure, which DFT may not use (17 atoms): 16 s on 4 vCPUs (AMD EPYC).", "Our DFT code, r²SCAN single point, 8 runs (17 atoms): from 16 s (5×5×5 k-mesh, light settings) to 31 s (5×5×5 k-mesh, spin-polarised, light settings) on 4 vCPUs (Intel Xeon), summing to 3.1 min.", "Our DFT code, r²SCAN single point, 2 runs (34 atoms, spin-polarised, light settings): 24 s (54 k-points) and 80 s (108 k-points) on 16 vCPUs (Intel Xeon).", "Our DFT code, r²SCAN relaxation (17 atoms, 5×5×5 k-mesh, 4 steps): 9 s on 16 vCPUs (Intel Xeon).", "Our DFT code, r²SCAN single point with band energies (17 atoms, 6×6×6 k-mesh, bands at 47 k-points): 19 s on 16 vCPUs (Intel Xeon).", "Our DFT code, r²SCAN single point with density of states (17 atoms, 4×4×4 k-mesh, 8×8×8 k-mesh for the density of states): 30 s on 4 vCPUs (Intel Xeon).", "Our DFT code, r²SCAN+SOC single point with density of states (17 atoms, 4×4×4 k-mesh, 8×8×8 k-mesh for the density of states): 31 s on 16 vCPUs (Intel Xeon).", "Together these used 59 vCPU-minutes."]}}